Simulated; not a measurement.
{"formula": "CaAgGa2Al2", "space_group": "P-3m1", "property": "orbital make-up of the electronic states", "method": {"name": "r²SCAN, with Löwdin's projections of the states", "program": "our DFT code", "known_error": "In our tests on 61 crystals, our DFT code and VASP agreed within 0.05 eV on a centre and 1 point on a share nine times in ten, but another choice of orbitals often changes a share by 10 to 60% of itself, and typically moves a centre by 0.1 eV, or by 0.3 for an early metal's d and 0.7 for a metal's p."}, "notes": ["Our DFT code projects the states on free atoms' orbitals, made orthogonal by Löwdin's method, and our own script averages over energy, so counts and shares are approximate.", "A shell's centre is the mean energy of the middle 80% of its filled states, over all its element's atoms, and its marks are the means around their 10% and 90% points. Its count includes its share of the bonds, so a formally empty shell has one too.", "Energies are from the Fermi level, and states are counted down to −12 eV, or −17 for Ga 4s, Ga 4p and Al 3p. A shell may have gaps between its marks, so its centre is a mean and needn't be a level. Weight in a distant band can pull a mark far out, and the centre too.", "Densities of states are of both spins, and are converged to about 5%, except beside narrow peaks and in dips. Those at the Fermi level are averaged over about 0.1 eV, so beside a steep edge they take in its tail.", "The rest of the states lies in shells that aren't named, such as most elements' outer s, or in no orbital, as between the atoms. Most metals' empty p shells aren't projected on, so their neighbours' counts and shares take in part of that weight.", "The empty d shell of Ca is projected on for the shares, and not for the counts.", "The d shell of Ca is wide enough to take in part of the neighbours' states, so its weight at the Fermi level can be too high."], "values": {"filled_shells": {"Ag 4d": {"electrons_per_atom": 9.8, "centre_eV": -5.55, "lower_mark_eV": -6.5, "upper_mark_eV": -4.2}, "Ga 4s": {"electrons_per_atom": 1.2, "centre_eV": -6.39, "lower_mark_eV": -9.1, "upper_mark_eV": -2.1}, "Ga 4p": {"electrons_per_atom": 2.6, "centre_eV": -2.94, "lower_mark_eV": -6.8, "upper_mark_eV": -0.5}, "Al 3p": {"electrons_per_atom": 2.3, "centre_eV": -3.67, "lower_mark_eV": -8.2, "upper_mark_eV": -0.7}}, "states_at_the_fermi_level_per_eV_per_atom": 0.29, "mean_states_per_eV_per_atom_in_ranges_from_the_fermi_level": {"−1.5 to 0 eV": 0.36, "−0.3 to 0 eV": 0.36, "0 to 0.3 eV": 0.29, "0 to 1.5 eV": 0.3}, "shares_at_the_fermi_level_percent": {"Ga 4p": 41, "Al 3p": 24, "Ca 3d": 18, "Ga 4s": 4, "Ag 4d": 3, "the rest": 11}, "states_at_the_fermi_level_per_eV_per_atom_of_its_element": {"Ca 3d": 0.31, "Ag 4d": 0.052, "Ga 4s": 0.031, "Ga 4p": 0.36, "Al 3p": 0.21}}, "structure": {"cell": {"a": 4.378, "c": 6.984}, "sites": [["Ca", "1a", 0, 0, 0], ["Ag", "1b", 0, 0, 0.5], ["Ga", "2d", "1/3", "2/3", 0.2489], ["Al", "2d", "1/3", "2/3", 0.6875]], "relaxed_in": "r²SCAN", "starting_structure": "a calculated one from the Alexandria database"}, "ground_state": {"method": "r²SCAN", "program": "our DFT code", "energy_above_hull_meV_per_atom": 124, "magnetic_order": "none"}, "notes_on_the_results": {"notes": ["Within 1.5 eV of the Fermi level the density of states, per eV and atom and averaged over about 0.1 eV, is highest (0.40) at −0.30 eV. Within 1.5 eV of the Fermi level it is lowest (0.22) at +0.55 eV."]}, "run_times": {"this_property": ["Our DFT code, r²SCAN single point with density of states, 2 runs (6 atoms, 405 k-points, 2,890-point k-mesh for the density of states): 8 to 13 s each on 16 vCPUs (Intel Xeon).", "Of these, the runs added for the analysis of the shells (methods run: r²SCAN) used 2.1 vCPU-minutes.", "Of these, the runs added for the analysis of the Fermi level (methods run: r²SCAN) used 3.5 vCPU-minutes.", "A calculation may also rest on runs that weren't added for it."]}}